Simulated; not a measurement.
{"formula": "Mg3SnTe4", "space_group": "I-42m", "property": "Mössbauer parameters", "of": {"nucleus": "119Sn"}, "method": {"name": "r²SCAN+rVV10", "program": "dft", "known_error": "In our tests its isomer shifts missed 27 measured ones by 0.12 mm/s on average, and its splittings were typically a quarter off, and too large for tin(II)."}, "notes": ["The parameters are for atoms at rest. Velocities are for the γ ray of 23.87 keV. The splitting has the sign of eQVzz, for the excited level's tabulated quadrupole moment Q of −132 mb (Stone, IAEA, INDC(NDS)-0833, 2021).", "The isomer shift is against CaSnO₃ or SnO₂, from the density at the nucleus by a straight line that is fitted to the measured shifts of 27 sites. How well it ranks similar crystals hasn't been tested.", "Spin–orbit coupling is left out, which can move the gradients at and beside Sn and Te. In our tests it moved some heavy elements' by next to nothing, and Bi's in Bi₂Se₃ by over half.", "The remaining notes are on the crystal's structure and ground state.", "Without spin–orbit coupling, a narrow gap in r²SCAN+rVV10 of a compound of Sb, Te, Hg or Tl can be too wide as well as too narrow."], "values": {"sites": {"Sn": {"isomer_shift_mm_per_s": 3.88, "quadrupole_splitting_mm_per_s": 0.01, "Vzz_1e21_V_per_m2": -0.179, "asymmetry": 0, "Vzz_axis": "along c"}}}, "structure": {"cell": {"a": 6.629, "c": 13.143}, "sites": [["Mg", "2a", 0, 0, 0], ["Mg", "4d", 0, 0.5, 0.25], ["Sn", "2b", 0, 0, 0.5], ["Te", "8i", 0.2301, 0.2301, 0.1338]], "relaxed_in": "r²SCAN+rVV10", "starting_structure": "a calculated one from the Alexandria database"}, "ground_state": {"method": "r²SCAN+rVV10", "program": "dft", "energy_above_hull_meV_per_atom": 121, "magnetic_order": "none"}, "notes_on_the_results": {"notes": ["By Löwdin's projections, Sn's valence shell holds 1.96 s and 1.83 p electrons, of which the p orbital along the axis of Vzz holds 0.61 electrons, and the two across it 0.61 each on average. These counts move charge from anions to cations, so they compare only between sites with like neighbours, and to about 0.03 electron. In our tests an imbalance of under 0.2 electron followed the gradient poorly. In a few test crystals an s electron was worth about +3.6 mm/s of shift, and a p electron −0.4."]}, "run_times": {"this_property": ["r²SCAN+rVV10 single point with electric field gradients (8 atoms, 147 k-points): 20 s on 4 vCPUs (AMD EPYC).", "r²SCAN+rVV10 single point (8 atoms, 147 k-points): 28 s on 4 vCPUs (AMD EPYC).", "Together these used 3.2 vCPU-minutes."]}}